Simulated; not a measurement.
{"formula": "ScPt5", "space_group": "C2/m", "property": "electric field gradients and quadrupole couplings", "method": {"name": "r²SCAN", "program": "dft", "known_error": "These runs use's own PAW data, which differ from the ground state's."}, "notes": ["The gradients are for atoms at rest. Vzz is the tensor's principal value of largest size. A coupling is the size of eQVzz/h, for the isotope's tabulated quadrupole moment Q (Stone, IAEA, INDC(NDS)-0833, 2021). A site's number counts its element's sites in the structure's order.", "Spin–orbit coupling is left out, which can move the gradients at and beside Pt. In our tests it moved some heavy elements' by next to nothing, and Bi's in Bi₂Se₃ by over half."], "caution": "Some of these results are doubtful; see the notes after them.", "values": {"sites": {"Sc": {"Vzz_1e21_V_per_m2": 1.0, "asymmetry": 0.42, "isotope": "45Sc", "quadrupole_coupling_size_MHz": 5.3, "highest_NQR_line_MHz": 1.12}, "Pt1": {"Vzz_1e21_V_per_m2": 7.9, "asymmetry": 0.21, "Vzz_axis": "along c (towards a neighbouring Sc)"}, "Pt2": {"Vzz_1e21_V_per_m2": 3.56, "asymmetry": 0.03, "Vzz_axis": "at 44° to its shortest bond (to Pt)"}, "Pt3": {"Vzz_1e21_V_per_m2": -3.7, "asymmetry": 0.16, "Vzz_axis": "at 19° to its shortest bond (to Pt)"}}}, "structure": {"cell": {"a": 8.915, "b": 3.976, "c": 5.583, "beta": 108.02}, "sites": [["Sc", "2a", 0, 0, 0], ["Pt", "2c", 0, 0, 0.5], ["Pt", "4i", 0.3326, 0, 0.1719], ["Pt", "4i", 0.3366, 0, 0.6726]], "relaxed_in": "r²SCAN", "starting_structure": "a calculated one from the Alexandria database"}, "ground_state": {"method": "r²SCAN", "program": "dft", "energy_above_hull_meV_per_atom": 51, "magnetic_order": "none"}, "notes_on_the_results": {"notes": ["By Löwdin's projections in the DFT code, Pt1's d orbitals hold 8.96 electrons, and dxy + dx²−y² − (dxz + dyz)/2 − dz² is −0.07, with z along the axis of Vzz; Pt2's d orbitals hold 9.00 electrons, and dxy + dx²−y² − (dxz + dyz)/2 − dz² is −0.04, with z along the axis of Vzz; Pt3's d orbitals hold 9.01 electrons, and dxy + dx²−y² − (dxz + dyz)/2 − dz² is +0.07, with z along the axis of Vzz. These counts move charge from anions to cations, so they compare only between sites with like neighbours, and to about 0.03 electron. A positive imbalance makes Vzz more positive, but uneven p orbitals, which aren't counted, often outweigh it.", "The gradient at Pt1, Pt2 and Pt3 is what is left of large parts that cancel.", "At Sc, a coarser mesh of k-points may change the gradient by up to a quarter, or by 0.04 × 10²¹ V/m² where it is small.", "We haven't compared a gradient at Pt1, Pt2 and Pt3 with measurement, so the known error doesn't cover it.", "The remaining notes are on the crystal's structure and ground state.", "Another structure of this formula, one from Alexandria in space group Cmmm, lies 45 meV per atom below the crystal."]}, "run_times": {"this_property": ["r²SCAN single point with electric field gradients (6 atoms, 4,500 k-points): 55 s on 16 vCPUs (Intel Xeon).", "r²SCAN single point with electric field gradients on a coarser k-mesh as a check (6 atoms, 2,160 k-points): 70 s on 4 vCPUs (Intel Xeon).", "r²SCAN single point (6 atoms, 972 k-points): 54 s on 4 vCPUs (Intel Xeon).", "Together these used 23 vCPU-minutes."]}}